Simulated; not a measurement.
{"formula": "MgCoSnO4", "space_group": "Imma", "property": "Bader charges", "method": {"name": "r²SCAN+U (U = 2.3 eV on Co), with Bader's analysis of the density", "program": "our DFT code", "known_error": "In our tests on over 100 crystals, our DFT code's and VASP's mean charges of an element differed by 0.01 e in the median, and by about 0.3 e at most, in perchlorates, where our DFT code's match a calculation with all the electrons."}, "notes": ["A Bader charge is not an oxidation state: in a salt it's usually smaller, and in an alloy it also counts how the atoms share the space.", "Our own script averages the atoms' charges, and gives any maximum of the density on a bond between two like atoms of a non-metal or metalloid to those atoms.", "The values leave out spin–orbit coupling.", "The remaining notes are on the crystal's structure and ground state.", "In our tests on oxides, the gap in r²SCAN with a U missed measured ones by 0.5 eV on average, and was about as often too wide as too narrow.", "r²SCAN+U can choose the wrong magnetic order, or give one to a crystal that really has none."], "structure": {"cell": {"a": 6.03, "b": 6.221, "c": 8.714}, "sites": [["Mg", "4e", 0, 0.25, 0.6369], ["Co", "4c", 0.25, 0.25, 0.25], ["Sn", "4a", 0, 0, 0], ["O", "8h", 0, 0.0151, 0.2335], ["O", "8i", 0.2327, 0.25, 0.0007]], "relaxed_in": "r²SCAN+U (U = 2.3 eV on Co)", "starting_structure": "a calculated one from the Alexandria database"}, "values": {"mean_charges_e": {"Mg": 1.75, "Co": 1.37, "Sn": 2.53, "O": -1.41}, "mean_basin_volumes_Å3": {"Mg": 5.5, "Co": 9.2, "Sn": 9.7, "O": 14.3}}, "ground_state": {"method": "r²SCAN+U", "program": "our DFT code", "energy_above_hull_meV_per_atom": 6, "magnetic_order": "antiferromagnetic"}, "run_times": {"this_property": ["Our DFT code, r²SCAN+U single point with Bader charges (28 atoms, 108 k-points, spin-polarised): 54 s on 16 vCPUs (AMD EPYC)."]}}